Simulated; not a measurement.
{"material": "amorphous SiO₂/largely crystalline HfO₂ with an oxide layer of 75% Nb and 25% Sc", "family": "dipole layers between amorphous silica and largely crystalline hafnia", "design": {"dopant": "Sc", "codopant": "Nb", "share": 75}, "added_cations_1e14_per_cm2": {"Nb": 5.44, "Sc": 1.81}, "method": "Learned potentials made this structure. NEP89 quenched the two films, and PET-MAD relaxed them, and then, with every mass set to 25 u, melted the middle of the stack at 5000 K, held it at 3200 K for 4.5 ps, cooled it to 1400 K in 9 ps and then to 100 K, and relaxed it. r²SCAN at 500 eV (PAW, Γ point, dipole correction) then relaxed it for up to 12 steps, towards 0.12 eV/Å. Atoms tagged 0 stayed where the potentials put them, and those tagged 2 moved as one body. The undoped stacks' and crystalline oxides' values were calculated beforehand in the DFT code, with the same PAW files. A threshold shift is the vacuum step of a blank, which is the same stack with a layer of HfO₂, less this stack's.", "check_against_measurements": "This method missed its check: for six elements, differences between mean shifts were 0.32 V off, where 0.25 was allowed and predicting no change gives 0.44. That supports a large change's direction, and not its size. The other quantities are unchecked. No measured shift was compared for Nb. Measured with Sc alone, in other stacks: −0.05 V for a whole film of its oxide, with fixed charge taken out (Adachi et al., ECS Transactions 11(4), 157, 2007).", "limits": "There is no silicon channel, gate metal or fixed charge, and the layer was put at the interface by hand. The potentials have no explicit long-range electrostatics. PET-MAD's energies favour large dipoles more than r²SCAN's do, so it probably exaggerates differences between layers. The slab's free faces can set its gap. The melt's height is fixed by an assumed volume for each oxide, which the added thickness mostly repeats.", "note": "This is one small glass. Its step scatters from glass to glass by 0.6 to 1.2 V, depending on the layer, so only the mean of many is a prediction. A state's shares are as the DFT code divides it among the atoms, and another division would give other shares.", "zero_of_the_shifts": "The blank only adds HfO₂ to HfO₂, which should shift nothing, yet its vacuum step lies 0.26 ± 0.05 V from that of the stack with no layer, for an unknown cause. So the zero of these shifts is unsure by about that much, and those from the blank were mostly more negative than the measured ones. This layer's mean shift is negative from the blank and positive from the stack with no layer, so the calculation doesn't show which way it moves a threshold.", "threshold_shift_of_all_cells_V": {"mean": -0.205, "standard_error": 0.066, "cells": 126, "mean_from_the_stack_with_no_layer": 0.056}, "r2SCAN": {"vacuum_step_hafnia_less_silica_eV": -0.14, "slab_gap_eV": 2.625, "highest_filled_state_shares": {"O": 0.95, "Si": 0.0, "Hf": 0.05, "Nb": 0.0, "Sc": 0.0}, "lowest_empty_state_shares": {"O": 0.33, "Si": 0.02, "Hf": 0.0, "Nb": 0.64, "Sc": 0.0}, "threshold_shift_V": -0.608, "largest_force_left_eV_per_angstrom": 0.083, "dopants": {"Nb": {"effective_coordination_number": 4.34, "oxygen_bond_angstrom": 1.893, "share_of_its_oxygens_on_Si": 0.29, "share_of_its_oxygens_on_Hf": 0.42}, "Sc": {"effective_coordination_number": 5.11, "oxygen_bond_angstrom": 2.087, "share_of_its_oxygens_on_Si": 0.0, "share_of_its_oxygens_on_Hf": 0.55}}, "Si_O_Si_bridges": 43, "oxygens_on_one_Si": 10, "O_O_bonds": 0}, "structure_from_the_learned_potentials": {"cell_angstrom": [10.5, 10.5, 29.0], "elements": "O Si Si O Si Si O O O O O O O O Si Si O Si O O Si O Si O O O O O O O O O Si Si Si Si O Si O O O O O O O O O Si Si Si O O Si O Si Si Si O O Si O Si O O O O O O O O Si O O O O Hf O Hf Hf O O Hf O O Hf O O O O O O O O O Hf O O O O Hf Hf O Hf Hf Hf O O Hf O Hf O O Hf Hf Hf O Hf O Hf Hf O Hf O O O O O O O O O O O O Hf O O Hf O O Hf Hf O O Nb O O O O O Nb Sc Nb O Nb O O O O O O O O O O Sc Nb O Nb O", "tags": "00111101010010011110101010000111100000111001111110000100010111100000100121211221211121122222111212121221122221222221121211111112212111122221121211111111111111111111111111", "positions_angstrom": [[3.792, 8.636, 7.537], [7.759, 6.128, 5.804], [9.737, 1.237, 9.344], [7.724, 1.0, 12.537], [10.392, 8.827, 8.776], [2.221, 9.206, 10.752], [2.529, 9.743, 5.608], [4.053, 5.428, 9.798], [0.84, 8.974, 7.411], [9.61, 7.393, 8.84], [9.82, 1.981, 7.939], [0.315, 0.647, 5.919], [0.806, 8.901, 10.08], [5.934, 2.507, 5.513], [5.158, 8.145, 8.278], [6.396, 0.448, 11.84], [1.221, 4.644, 13.932], [3.185, 1.09, 8.943], [7.66, 4.036, 11.707], [5.305, 6.587, 7.896], [1.717, 2.32, 10.931], [7.894, 6.068, 7.415], [3.657, 6.482, 10.982], [7.062, 10.428, 5.468], [6.452, 3.144, 9.491], [6.581, 5.103, 5.356], [7.075, 1.338, 7.666], [5.059, 8.904, 5.23], [7.426, 7.683, 5.395], [5.534, 8.332, 9.82], [6.311, 9.319, 12.087], [6.276, 0.66, 10.221], [7.878, 3.541, 10.161], [0.003, 4.905, 5.943], [1.467, 10.311, 6.692], [2.9, 5.617, 5.737], [6.392, 8.9, 7.536], [5.436, 4.038, 5.821], [1.363, 3.84, 11.412], [3.038, 7.834, 10.427], [8.678, 2.142, 10.176], [0.161, 3.307, 5.79], [8.515, 2.015, 5.617], [4.987, 6.97, 11.914], [1.914, 9.513, 12.313], [0.552, 1.406, 10.263], [2.846, 2.448, 9.761], [10.273, 5.242, 14.38], [6.094, 1.629, 8.922], [7.073, 1.446, 6.047], [10.377, 5.223, 7.542], [4.625, 1.343, 8.245], [3.629, 8.592, 5.901], [8.696, 4.824, 9.55], [6.535, 8.962, 5.896], [9.963, 1.967, 6.319], [4.356, 5.309, 8.161], [3.989, 8.655, 14.245], [9.2, 5.596, 5.222], [2.182, 4.506, 12.656], [3.104, 10.346, 9.991], [6.158, 7.971, 11.24], [9.434, 10.16, 9.0], [1.372, 5.433, 5.269], [4.016, 4.548, 5.15], [2.956, 5.472, 7.362], [5.168, 4.098, 7.436], [2.117, 0.875, 7.766], [9.082, 4.122, 14.05], [3.246, 7.139, 5.329], [9.157, 5.873, 8.394], [3.191, 1.277, 14.507], [4.161, 7.243, 23.85], [0.969, 3.083, 20.272], [0.664, 10.058, 23.805], [5.973, 2.308, 19.599], [4.584, 0.776, 19.763], [0.663, 3.438, 22.315], [4.164, 8.689, 22.328], [3.631, 3.822, 13.046], [5.915, 4.853, 21.834], [2.245, 8.467, 19.108], [0.534, 4.462, 18.293], [8.264, 1.726, 15.818], [4.162, 3.437, 22.318], [3.94, 5.916, 15.172], [8.99, 9.859, 17.499], [5.915, 10.102, 21.844], [0.662, 4.803, 23.79], [7.661, 10.057, 23.805], [7.665, 4.804, 23.79], [2.413, 4.851, 21.834], [3.383, 5.177, 17.94], [8.922, 6.4, 18.631], [2.69, 1.418, 19.977], [7.66, 1.999, 23.846], [5.87, 6.798, 18.878], [7.66, 7.244, 23.849], [6.285, 1.688, 17.536], [5.912, 6.099, 23.42], [9.641, 3.168, 19.147], [4.161, 1.997, 23.848], [0.663, 8.691, 22.331], [0.128, 6.401, 17.753], [6.733, 3.397, 16.491], [2.414, 2.323, 22.033], [9.413, 7.576, 22.039], [7.663, 8.69, 22.329], [9.412, 10.103, 21.849], [4.724, 6.391, 17.269], [5.912, 7.576, 22.037], [2.412, 10.104, 21.846], [9.412, 6.098, 23.42], [9.411, 0.856, 23.429], [2.412, 6.099, 23.42], [0.424, 8.953, 20.182], [7.223, 5.381, 18.73], [0.663, 1.999, 23.845], [9.207, 10.014, 19.714], [5.912, 0.852, 23.427], [0.845, 8.318, 17.548], [5.863, 9.48, 19.719], [3.636, 8.105, 17.49], [3.994, 3.243, 20.273], [6.432, 10.299, 15.353], [6.068, 9.528, 17.747], [7.688, 8.723, 20.21], [9.412, 2.324, 22.035], [4.167, 10.055, 23.802], [4.042, 8.686, 20.195], [4.164, 4.803, 23.791], [10.331, 5.876, 15.821], [7.294, 0.66, 19.644], [2.664, 5.954, 12.123], [8.578, 2.115, 13.921], [9.413, 4.851, 21.833], [5.911, 2.324, 22.034], [7.661, 3.438, 22.316], [2.413, 7.577, 22.038], [4.451, 3.064, 15.796], [2.306, 4.592, 19.45], [2.412, 0.854, 23.428], [5.802, 3.86, 18.386], [0.663, 7.244, 23.849], [8.032, 5.704, 12.593], [9.712, 6.316, 13.215], [3.726, 0.444, 16.929], [5.164, 1.237, 12.559], [2.658, 2.65, 18.35], [7.5, 7.049, 11.303], [4.904, 7.082, 14.237], [0.562, 10.282, 17.039], [2.94, 2.003, 16.603], [1.602, 6.532, 19.345], [7.332, 0.212, 16.866], [10.375, 1.23, 13.6], [7.752, 3.529, 20.125], [6.583, 5.392, 16.717], [5.765, 7.645, 15.77], [6.476, 2.938, 14.326], [9.928, 1.266, 18.952], [1.169, 1.657, 16.27], [6.734, 6.052, 13.742], [2.241, 1.619, 12.242], [1.207, 9.817, 15.135], [4.645, 9.356, 16.122], [1.549, 0.352, 13.668], [1.919, 0.016, 18.757], [4.621, 2.474, 13.904], [8.406, 3.744, 17.625]]}, "structure_after_r2SCAN": {"cell_angstrom": [10.5, 10.5, 29.0], "elements": "O Si Si O Si Si O O O O O O O O Si Si O Si O O Si O Si O O O O O O O O O Si Si Si Si O Si O O O O O O O O O Si Si Si O O Si O Si Si Si O O Si O Si O O O O O O O O Si O O O O Hf O Hf Hf O O Hf O O Hf O O O O O O O O O Hf O O O O Hf Hf O Hf Hf Hf O O Hf O Hf O O Hf Hf Hf O Hf O Hf Hf O Hf O O O O O O O O O O O O Hf O O Hf O O Hf Hf O O Nb O O O O O Nb Sc Nb O Nb O O O O O O O O O O Sc Nb O Nb O", "tags": "00111101010010011110101010000111100000111001111110000100010111100000100121211221211121122222111212121221122221222221121211111112212111122221121211111111111111111111111111", "positions_angstrom": [[3.792, 8.636, 7.537], [7.759, 6.128, 5.804], [9.743, 1.2, 9.332], [7.718, 0.835, 12.393], [10.406, 8.808, 8.783], [2.25, 9.084, 10.766], [2.529, 9.743, 5.608], [4.049, 5.321, 9.784], [0.84, 8.974, 7.411], [9.613, 7.38, 8.842], [9.82, 1.981, 7.939], [0.315, 0.647, 5.919], [0.817, 8.857, 10.086], [5.934, 2.507, 5.513], [5.158, 8.145, 8.278], [6.391, 0.289, 11.715], [1.235, 4.386, 13.946], [3.202, 0.989, 8.968], [7.625, 3.948, 11.661], [5.305, 6.587, 7.896], [1.689, 2.163, 11.04], [7.894, 6.068, 7.415], [3.651, 6.334, 11.001], [7.062, 10.428, 5.468], [6.431, 3.086, 9.493], [6.581, 5.103, 5.356], [7.075, 1.338, 7.666], [5.059, 8.904, 5.23], [7.426, 7.683, 5.395], [5.517, 8.249, 9.825], [6.28, 9.194, 12.06], [6.328, 0.508, 10.102], [7.871, 3.492, 10.123], [0.003, 4.905, 5.943], [1.467, 10.311, 6.692], [2.9, 5.617, 5.737], [6.392, 8.9, 7.536], [5.436, 4.038, 5.821], [1.4, 3.735, 11.394], [2.989, 7.662, 10.446], [8.683, 2.108, 10.145], [0.161, 3.307, 5.79], [8.515, 2.015, 5.617], [5.011, 6.794, 11.871], [2.021, 9.398, 12.316], [0.551, 1.314, 10.256], [2.896, 2.241, 9.94], [10.232, 4.834, 14.377], [6.092, 1.582, 8.913], [7.073, 1.446, 6.047], [10.377, 5.223, 7.542], [4.625, 1.343, 8.245], [3.629, 8.592, 5.901], [8.676, 4.796, 9.524], [6.535, 8.962, 5.896], [9.963, 1.967, 6.319], [4.356, 5.309, 8.161], [3.93, 8.126, 14.253], [9.2, 5.596, 5.222], [2.221, 4.297, 12.688], [3.148, 10.165, 9.917], [6.141, 7.842, 11.237], [9.438, 10.131, 8.971], [1.372, 5.433, 5.269], [4.016, 4.548, 5.15], [2.956, 5.472, 7.362], [5.168, 4.098, 7.436], [2.117, 0.875, 7.766], [9.127, 3.677, 13.995], [3.246, 7.139, 5.329], [9.157, 5.873, 8.394], [3.386, 0.731, 14.428], [4.04, 6.519, 23.775], [0.865, 2.381, 20.2], [0.542, 9.334, 23.73], [5.855, 1.587, 19.549], [4.44, 0.075, 19.674], [0.542, 2.714, 22.24], [4.042, 7.965, 22.253], [3.65, 3.566, 13.045], [5.794, 4.129, 21.758], [2.146, 7.817, 19.064], [0.406, 3.822, 18.27], [8.172, 1.194, 15.791], [4.041, 2.713, 22.242], [3.814, 5.372, 15.153], [8.968, 9.242, 17.384], [5.794, 9.379, 21.768], [0.541, 4.079, 23.715], [7.539, 9.333, 23.729], [7.544, 4.08, 23.715], [2.292, 4.128, 21.759], [3.286, 4.513, 17.894], [8.773, 5.734, 18.685], [2.553, 0.745, 19.882], [7.539, 1.275, 23.771], [5.719, 6.191, 18.867], [7.539, 6.52, 23.773], [6.219, 1.038, 17.497], [5.79, 5.375, 23.345], [9.498, 2.551, 19.169], [4.039, 1.273, 23.773], [0.542, 7.967, 22.255], [-0.022, 5.754, 17.804], [6.635, 2.79, 16.517], [2.292, 1.599, 21.958], [9.292, 6.852, 21.963], [7.541, 7.966, 22.254], [9.29, 9.379, 21.773], [4.597, 5.776, 17.225], [5.79, 6.852, 21.962], [2.291, 9.38, 21.77], [9.291, 5.374, 23.345], [9.29, 0.132, 23.354], [2.291, 5.375, 23.345], [0.31, 8.273, 20.093], [7.056, 4.746, 18.771], [0.541, 1.276, 23.769], [9.091, 9.358, 19.666], [5.791, 0.128, 23.352], [0.772, 7.638, 17.454], [5.752, 8.758, 19.639], [3.548, 7.519, 17.436], [3.831, 2.524, 20.177], [6.441, 9.66, 15.27], [6.047, 8.909, 17.674], [7.59, 8.037, 20.132], [9.29, 1.6, 21.959], [4.045, 9.331, 23.727], [3.921, 7.99, 20.129], [4.042, 4.079, 23.715], [10.195, 5.344, 15.865], [7.166, -0.042, 19.62], [2.768, 5.758, 12.213], [8.529, 1.74, 13.936], [9.292, 4.128, 21.757], [5.789, 1.6, 21.958], [7.54, 2.714, 22.24], [2.292, 6.854, 21.963], [4.398, 2.583, 15.791], [2.188, 3.922, 19.385], [2.291, 0.13, 23.352], [5.689, 3.191, 18.391], [0.541, 6.52, 23.774], [8.018, 5.575, 12.538], [9.69, 5.99, 13.291], [3.742, -0.106, 16.901], [5.117, 1.073, 12.335], [2.441, 1.968, 18.227], [7.513, 6.963, 11.308], [4.795, 6.535, 14.216], [0.518, 9.509, 16.882], [2.984, 1.442, 16.515], [1.507, 5.881, 19.304], [7.307, -0.403, 16.778], [10.221, 0.719, 13.633], [7.604, 2.822, 20.093], [6.447, 4.784, 16.752], [5.676, 7.038, 15.755], [6.408, 2.472, 14.322], [9.73, 0.658, 18.955], [1.286, 0.996, 15.831], [6.708, 5.733, 13.704], [2.012, 1.518, 12.444], [1.06, 9.144, 14.942], [4.61, 8.766, 16.11], [1.457, 0.046, 13.839], [1.794, -0.655, 18.613], [4.564, 2.102, 13.823], [8.288, 3.151, 17.638]]}, "run_times": ["melt and quench of 2 cells with the learned potential PET-MAD, 64 runs (170 atoms): 2,147 to 6,907 s each on 4 vCPUs (AMD EPYC, Intel Xeon).", "r²SCAN relaxation, 126 runs (170 atoms): 148 to 974 s each on 16 vCPUs (AMD EPYC, Intel Xeon).", "HSE06 single point, 4 runs (170 atoms): 543 to 800 s each on 16 vCPUs (AMD EPYC, Intel Xeon)."]}